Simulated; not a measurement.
{"formula": "Bi14O16(SeO4)5", "space_group": "C2", "property": "point defect", "of": {"defect": "Pr on Bi's site", "site": ["Bi", "4c", 0.0262, 0.0028, 0.3217]}, "method": {"name": "r²SCAN supercell at one k-point, searched from several starting structures in PBEsol, corrected for its size, and set against HSE06's band edges, with the 4f electrons of Pr held in the core, as many as Pr³⁺ has", "program": "VASP 6.6.1, with our DFT code for the band edges and the permittivity, and pydefect 0.10.1 for the correction", "known_error": "This sort of defect wasn't checked systematically, but donors' levels deeper than 0.1 eV were 0.4 eV from measured ones on average, and anion vacancies' 0.6 eV; any level at which the 4f shell of Pr gains or loses an electron is missing, and so is any charge that needs one; formation energies were 0.5 eV off for Schottky and Frenkel pairs, nearly all in halides, and a like calculation of neutral oxygen vacancies was 0.8 eV off."}, "notes": ["The band edges are HSE06's, by our DFT code, 3.9 eV apart. Aligned by the mean electrostatic potential, HSE06's valence-band top lies 0.54 eV below r²SCAN's, and its conduction-band bottom 0.29 eV above r²SCAN's, whose gap is 3.03 eV with the supercell's settings. These values leave out spin–orbit coupling, which narrows the ground state's gap by 0.38 eV. Unless it is said below, a deep level stays put while those edges move, so its depth changes by that edge's shift.", "An electron that might trap itself beside it wasn't sought. This Pr has no valence electron left to give once the defect's charge is 0, so at +4 the further holes are on the host's atoms. Only the nearest neighbours are listed, so longer bonds may be left out.", "The remaining notes are on the crystal's structure and ground state.", "With spin–orbit coupling a gap in r²SCAN is usually too narrow, so it needn't be nearer the real one than the gap without."], "caution": "Some of these results are doubtful; see the notes after them.", "structure": {"cell": {"a": 35.095, "b": 5.72, "c": 8.316, "beta": 101.44}, "sites": [["Bi", "4c", 0.0262, 0.0028, 0.3217], ["Bi", "4c", 0.0513, 0.499, 0.6129], ["Bi", "4c", 0.1021, 0.4945, 0.2621], ["Bi", "4c", 0.1314, 0.9895, 0.5538], ["Bi", "4c", 0.1788, 0.0031, 0.2172], ["Bi", "4c", 0.2107, 0.5707, 0.5323], ["Bi", "4c", 0.2441, 0, 0.8178], ["Se", "2a", 0, 0.4949, 0], ["Se", "4c", 0.0796, 0.0038, 0.938], ["Se", "4c", 0.1682, 0.5238, 0.893], ["O", "2b", 0, 0.2317, 0.5], ["O", "2b", 0, 0.7249, 0.5], ["O", "4c", 0.0132, 0.3366, 0.8538], ["O", "4c", 0.0356, 0.6575, 0.1016], ["O", "4c", 0.0443, 0.8658, 0.8116], ["O", "4c", 0.0669, 0.1319, 0.0991], ["O", "4c", 0.0732, 0.2731, 0.4307], ["O", "4c", 0.0778, 0.7592, 0.4444], ["O", "4c", 0.0967, 0.1939, 0.823], ["O", "4c", 0.1139, 0.8183, 0.0203], ["O", "4c", 0.1344, 0.5819, 0.7304], ["O", "4c", 0.1479, 0.2227, 0.3695], ["O", "4c", 0.1519, 0.7395, 0.3828], ["O", "4c", 0.1575, 0.4089, 0.0602], ["O", "4c", 0.1938, 0.7643, 0.9525], ["O", "4c", 0.1997, 0.9244, 0.6181], ["O", "4c", 0.1992, 0.3426, 0.8296], ["O", "4c", 0.2295, 0.7376, 0.3308], ["O", "4c", 0.232, 0.2197, 0.3066]], "relaxed_in": "r²SCAN", "starting_structure": "a guess, made by putting other elements into another crystal's structure, and relaxing or resizing it with learned potentials"}, "values": {"stable_charges": null, "transition_levels": null, "formation_energy_with_fermi_level_at_valence_band_top_eV": null, "formation_energy_with_fermi_level_in_mid_gap_eV": null}, "ground_state": {"method": "r²SCAN", "program": "our DFT code", "energy_above_hull_meV_per_atom": 0, "magnetic_order": "none"}, "notes_on_the_results": {"notes": ["Charges from +4 to −2 were calculated, in a supercell of 110 atoms whose images lie 10.1 Å apart. There, at one mean-value k-point, away from Γ, VASP relaxed 27 defect structures with PBEsol, and then, with r²SCAN, the best at each charge that the defect held. A relaxation stops, often at its first step in the second functional, once it is predicted to gain under 4 meV more in the first or 8 meV in the second, and that gain is counted. One that runs out of steps may have up to 50 meV left. The size correction (after Kumagai and Oba) uses a static permittivity of 22 to 47 by axis. Of three sites it is on the one that is lowest at a charge of 0, by 0.14 and 0.92 eV in PBEsol. Its other charges were started only there, and on another site its levels may differ. Of the seven sites that Bi has, only three were calculated.", "The defect's levels aren't settled, since at a charge of −1 a run didn't finish or didn't settle.", "The study goes on without counting those runs of the defect, so none of the numbers below is settled. As the Fermi level rises through the gap, the defect's charge goes from +4 to 0, then −2. (+4/0) isn't settled: at a charge of +1, its electron might trap itself in so polar a crystal, and no distortion that would trap it was calculated. The charge of 0 may not be stable at all, since the state at a charge of +1 may lie lower. (0/−2) lies 2.20 eV above the valence-band top and 1.66 eV below the conduction-band bottom. It takes more than one electron at once (negative U), and there the charge −1 lies 0.48 eV higher.", "At a charge of 0, it has 8 O at 2.44 to 2.57 Å, where Bi had 8 O at 2.30 to 2.76 Å. At a charge of −2, it has 8 O at 2.41 to 2.57 Å, where Bi had 8 O at 2.30 to 2.76 Å, and 2 O atoms have moved 0.9 Å away from the defect's site. At a charge of +4, it has 8 O at 2.49 to 2.66 Å, where Bi had 8 O at 2.30 to 2.76 Å, and 4 O atoms have moved 1.1 to 1.3 Å off their sites.", "Formation energy, not settled: −0.01 eV with the Fermi level in mid-gap (−2.66 eV at the valence-band top and −3.33 eV at the conduction-band bottom), with chemical potentials, counted from the elements at 0 K, of −9.57 eV for Pr and −3.06 eV for Bi, in equilibrium with solid Bi₁₀O₁₂(SeO₄)₃ (structure by analogy), solid Bi₂O₂(SeO₃) from the Materials Project and solid Pr₂(SeO₃)₃ from the Materials Project. By these energies the crystal can't form from O₂ at 1000 K and 1 bar (−1.10 eV for O), so the growth that needs the least of that gas is taken, whether or not it is the best. Where the energy is below zero, the defect would form until it had moved the Fermi level. The competing phases have Pr only as trivalent, so a real phase with another valence could raise the defect's least cost.", "At a charge of −1 the defect can capture an electron from the conduction-band bottom, which frees 2.14 eV. Its luminescence isn't settled, since its levels aren't, so these numbers are only for information. The atoms then move, by 3.8 amu^½ Å in mass-weighted distance, and give 1.22 eV to phonons, so the emission peaks at 0.92 eV. Of that relaxation, 0.10 eV is the correction for the cell's size, mostly for the ions' polarisation beyond it. The motion and its forces are only those within the cell. By the forces that set off that motion, the phonons' mean energy is 54 meV, and so the Huang–Rhys factor is 22. That makes the band 0.60 eV wide at half its height in the cold, and 0.68 eV at 300 K. The two states' parabolas cross 0.17 eV up, which is the classical barrier to capture without light. Any error in HSE06's gap passes into these energies. This capture is at the level (−1/−2), 1.72 eV above the valence-band top and 2.14 eV below the conduction-band bottom. That isn't among the levels above, since the state at a charge of −1 misses being stable by 0.48 eV where it comes nearest. In that state, with one unpaired electron and 86% of the atoms' spin on two O and one Se, it has 8 O at 2.42 to 2.56 Å, where Bi had 8 O at 2.30 to 2.76 Å, and 2 O atoms have moved 0.7 Å away from the defect's site.", "At a charge of −1 at least one starting structure didn't settle, or rearranged the whole cell, and is left out. The 4f electrons of Pr are held in the core, so any band edge, level or trapping that they would bring is left out.", "These further numbers aren't settled. A state at a charge of +1 isn't counted, since a carrier might trap itself more deeply. If it is counted, then by r²SCAN's own states, at +4, +3, +2, +1, 0, −1 and −2, (+4/0) lies 0.66 eV above the valence-band top, and the metastable (+2/+1) lies 1.51 eV below the conduction-band bottom. At a charge of +1 the search for a trapped hole found one that is bound by 0.50 eV, but only 23% of it lies on its leading atom. The distortion that traps the hole costs 0.64 eV, so that its light would peak at 2.72 eV.", "The remaining notes are on the crystal's structure and ground state.", "The ground state's band edges weren't searched for again with spin–orbit coupling, so its gap with that may be too wide.", "Without spin–orbit coupling, a wide gap in r²SCAN of an oxide of Bi is typically within about 10% of the measured edge of absorption."]}, "run_times": {"this_property": ["Our DFT code, r²SCAN single point (55 atoms, 60 k-points): 39 s on 16 vCPUs (AMD EPYC).", "Our DFT code, HSE06 single point with band energies (55 atoms, 15 k-points, bands at 3 k-points): 7.6 min on 32 vCPUs (AMD EPYC).", "Our DFT code, r²SCAN single point with band energies (55 atoms, 25 k-points, bands at 4 k-points): 28 s on 16 vCPUs (AMD EPYC).", "Our DFT code, r²SCAN DFPT Γ-point phonons, permittivity and Born charges with their ground state (55 atoms, 15 k-points, further k-points of its own for the field's response): 10 min on 16 vCPUs (AMD EPYC).", "Our DFT code, r²SCAN DFPT Γ-point phonons with their ground state (55 atoms, 60 k-points): 51 min on 16 vCPUs (AMD EPYC).", "pydefect, finite-size charge corrections, 34 runs: 2 to 9 s each on 4 vCPUs, summing to 1.8 min.", "Its runs, timed or not, include those on the perfect crystal, and any on an element, but not those behind its hull of competing phases."]}}